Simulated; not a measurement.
{"formula": "Na2CO3", "space_group": "C2/m", "property": "spin–orbit splittings at the band edges", "method": {"name": "r²SCAN with spin–orbit coupling", "program": "dft", "known_error": "In our tests on 11 semiconductors with no atom heavier than tellurium, r²SCAN's split-off energies were typically 5% under the measured ones (in Carrier and Wei, arXiv:cond-mat/0403409), while its gaps are usually too narrow, and its spin splittings have had only one test against measurement (Sakano et al., arXiv:1205.3005)."}, "notes": ["The bands, and so the gap, were made self-consistent with spin–orbit coupling, with no atom moved.", "The crystal has an inversion, which with time reversal keeps every level twofold, so no band's spins are split.", "Coordinates of k are in the reciprocal axes of the conventional cell.", "The remaining notes are on the crystal's structure and ground state.", "The gap in r²SCAN is typically 20 to 30% too narrow, by our tests."], "structure": {"cell": {"a": 8.813, "b": 5.276, "c": 5.949, "beta": 103.11}, "sites": [["Na", "2a", 0, 0, 0], ["Na", "2c", 0, 0, 0.5], ["Na", "4i", 0.3312, 0, 0.2603], ["C", "4i", 0.3361, 0, 0.7504], ["O", "4i", 0.2125, 0, 0.8312], ["O", "8j", 0.1017, 0.2892, 0.2914]], "relaxed_in": "r²SCAN", "starting_structure": "a calculated one from the Materials Project"}, "values": {"r²SCAN_gap_without_the_coupling_eV": 4.84, "r²SCAN_gap_with_the_coupling_eV": 4.84, "valence_top_at": "zone-boundary point k = (0, 0, 0.5)", "conduction_bottom_at": "Γ", "valence_spin_splitting_meV": 0, "valence_spin_splitting_coefficient_α_eV_Å": 0, "conduction_spin_splitting_meV": 0, "conduction_spin_splitting_coefficient_α_eV_Å": 0}, "ground_state": {"method": "r²SCAN", "program": "dft", "energy_above_hull_meV_per_atom": 0, "magnetic_order": "none"}, "notes_on_the_results": {"notes": ["Without the coupling, neither edge is a threefold level that lies clear of the other bands, so no split-off energy is given."]}, "run_times": {"this_property": ["r²SCAN+SOC single point with band energies (12 atoms, 72 k-points, with a search for the band edges over many further k-points): 8 s on 16 vCPUs (AMD EPYC)."]}}